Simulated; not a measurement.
{"formula": "Sc2RuZn2", "space_group": "I4/mmm", "property": "relaxed structure and formation energy", "method": {"name": "r²SCAN", "program": "dft", "known_error": "On alloys and other crystals with few anions or none in our tests, it missed measured formation enthalpies by 0.05 eV per atom and volumes by 1.5% on average. Its competing phases and elements may have used any of our builds. Put on one zero, their energies agreed within 0.13 meV per atom in nine of ten, but about one magnetic run in fifty ended in another state."}, "notes": ["A learned potential took the relaxation's first steps, and DFT finished it. No distortion of lower symmetry was looked for, except any that an order of spins or orbitals brings, so the crystal may be unstable against one.", "The hull is built from a list of measured and predicted phases of these elements, in the same method. Most of those were relaxed by a learned potential and then loosely by DFT, which in a few left the potential's cell as it was.", "In our tests the cohesive energies of 22 transition metals missed by 0.4 eV per atom on average, and a compound carries its elements' errors in proportion.", "The states at the Fermi level are averaged over about 0.1 eV.", "The formation energy is relative to hcp Sc (ferromagnetic in r²SCAN, unlike the real metal; the moments lower that metal by about 40 meV per Sc atom), hcp Ru and hcp Zn.", "Our list of phases has no other structure of this formula, so none was compared."], "values": {"formation_energy_eV_per_atom": -0.462, "energy_above_hull_meV_per_atom": 44, "cohesive_energy_eV_per_atom": 3.92, "band_gap_eV": 0.0, "states_at_fermi_level_per_eV_per_atom": 0.28, "unenhanced_sommerfeld_coefficient_mJ_per_K2_per_mol_of_atoms": 0.67, "density_g_per_cm3": 6.3, "volume_Å3_per_atom": 16.95, "magnetic_order": "none", "dimensions_of_bonding": 3, "is_polar": false, "nearest_neighbours_Å": {"Zn–Zn": 2.62, "Sc–Ru": 2.74}, "neighbours": {"Sc": "4 Ru at 2.74 Å, 5 Zn (4 at 2.97 and 1 at 3.19 Å) and 5 Sc (1 at 3.04 and 4 at 3.23 Å)", "Ru": "8 Sc at 2.74 Å [cube]", "Zn": "4 Zn at 2.62 Å and 5 Sc (4 at 2.97 and 1 at 3.19 Å)"}, "shortest_distances_of_other_pairs_Å": {"Ru–Ru": 3.23, "Ru–Zn": 3.42}, "lowest_mixture_of_other_formulas": [{"formula": "Sc2RuZn", "space_group": "P4/mmm", "share_of_atoms": 0.533, "formation_energy_eV_per_atom": -0.561, "structure_is_by_analogy": true}, {"formula": "Sc2RuZn4", "space_group": "P4/nmm", "share_of_atoms": 0.467, "formation_energy_eV_per_atom": -0.442, "structure_is_by_analogy": true}], "energy_above_that_mixture_meV_per_atom": 44}, "structure": {"cell": {"a": 3.229, "c": 16.26}, "sites": [["Sc", "4e", 0, 0, 0.4066], ["Ru", "2a", 0, 0, 0], ["Zn", "4e", 0, 0, 0.2103]], "relaxed_in": "r²SCAN", "before_relaxation": {"source": "a calculated one, made by putting other elements into a structure from the Materials Project or the Crystallography Open Database and relaxing it with the learned potential PET-OMat", "space_group": "I4/mmm", "cell": {"a": 3.321, "c": 15.629}, "sites": [["Sc", "4e", 0, 0, 0.4046], ["Ru", "2a", 0, 0, 0], ["Zn", "4e", 0, 0, 0.2067]]}}, "notes_on_the_results": {"notes": ["No lower state came from starting with parallel or opposed spins.", "Its electrons could fill whole bands, but these overlap the next by at least 1.15 eV."]}, "run_times": {"relaxation_and_ground_state": ["The learned potential PET-MAD, first guess at the structure, which DFT may not use (5 atoms): 10 s on 4 vCPUs (AMD EPYC).", "r²SCAN single point, 9 runs: from 5 s (5 atoms, 100 k-points, spin-polarised) to 21 s (10 atoms, 256 k-points, spin-polarised, light settings) on 4 vCPUs (AMD EPYC), summing to 1.7 min.", "r²SCAN single point (10 atoms, 288 k-points, spin-polarised, light settings): 13 s on 16 vCPUs (AMD EPYC).", "r²SCAN relaxation, 2 runs (5 atoms): 14 s (512 k-points, 7 steps) and 21 s (1,125 k-points, 6 steps) on 4 vCPUs (AMD EPYC).", "r²SCAN single point with band energies (5 atoms, 576 k-points, bands at 255 k-points): 16 s on 4 vCPUs (AMD EPYC).", "Together these used 14 vCPU-minutes."]}}